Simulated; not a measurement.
{"formula": "AlAs", "crystal": "AlAs", "space_group": "F-43m", "property": "how much a point defect lowers the lattice thermal conductivity", "of": {"defect": "Fe between the atoms", "charge": 1, "unpaired_electrons": 3, "masses_amu": {"Fe": 55.8}, "1e20_per_cm3_as_percent_of_the_atoms": 0.23}, "method": {"programs": "VASP 6.6.1, with our own scripts for the relaxations and force constants", "steps": ["The defect's spin and starting structure were taken from a separate search of ours in VASP, among several structures. By that search's energies in r²SCAN, set against HSE06's band edges, this is its stable charge for Fermi levels from 0.37 to 1.33 eV above the valence-band top, in a gap of 2.09 eV.", "The aim was to relax it in r²SCAN in supercells of 64 and 216 sites, and in HSE06 and PBEsol in 64, in a uniform background charge, and to take its force constants from moving the nearby atoms by ±0.02 Å, for its scattering of phonons. The runs have a cutoff of 420 eV and one k-point, away from Γ, but for r²SCAN's relaxation in the small supercell, which has 4 symmetric ones."], "sites_in_the_supercells": {"small": 64, "large": 216}}, "no_result": "No steady minimum was found in r²SCAN, in the large supercell. The last of the 3 structures whose force constants were calculated had another state of the electrons when it was calculated again from fresh orbitals.", "structure": {"host": {"cell_in_Å": {"r²SCAN": {"a": 5.677}, "HSE06": {"a": 5.676}, "PBEsol": {"a": 5.682}}, "sites_in_r²SCAN": [["Al", "4a", 0.0, 0.0, 0.0], ["As", "4c", 0.25, 0.25, 0.25]], "starting_structure": "a measured one from the Crystallography Open Database"}}, "notes": ["VASP prints its BRMIX warning once in a charged cell's first, rough run, since that starts from neutral atoms' density. That one is harmless."], "run_times": ["r²SCAN relaxation in VASP, 13 runs (65 to 217 atoms): 1,374 to 8,867 s each on 32 vCPUs (AMD EPYC, Intel Xeon).", "r²SCAN relaxation in VASP (65 atoms): 229 s on 16 vCPUs (AMD EPYC).", "r²SCAN force constants in VASP (65 atoms): 2,995 s on 16 vCPUs (Intel Xeon).", "the change in the force constants, and the supercell's stability, 3 runs: 1 to 2 s each on 4 vCPUs (AMD EPYC, Intel Xeon).", "r²SCAN force constants in VASP, 15 runs (217 atoms): 3,922 to 11,764 s each on 32 vCPUs (AMD EPYC, Intel Xeon).", "HSE06 relaxation in VASP (65 atoms): 4,476 s on 16 vCPUs (Intel Xeon).", "HSE06 single point, with the orbitals' phases, in VASP (65 atoms): 2,843 s on 16 vCPUs (Intel Xeon).", "HSE06 force constants in VASP, 5 runs (65 atoms): 6,785 to 8,705 s each on 16 vCPUs (AMD EPYC, Intel Xeon).", "PBEsol relaxation in VASP, 2 runs (65 atoms): 143 to 169 s each on 16 vCPUs (AMD EPYC).", "PBEsol force constants in VASP (65 atoms): 972 s on 16 vCPUs (AMD EPYC)."]}